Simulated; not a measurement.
{"formula": "HgIn2NpBr6", "space_group": "R3", "property": "relaxed structure and formation energy", "method": {"name": "r²SCAN+U (U = 1 eV on Np)", "program": "dft", "known_error": "On 18 oxides and halides of Np and Pu in our tests, each left out of the fit of its elements' energies, it missed measured formation enthalpies by 0.04 eV per atom on average, but, partly against estimated enthalpies, it put some halides 0.05 to 0.27 too low."}, "notes": ["A learned potential took the relaxation's first steps, and DFT finished it. No distortion of lower symmetry was looked for, except any that an order of spins or orbitals brings, so the crystal may be unstable against one.", "The values with spin–orbit coupling rest on a further run, with no atom moved and the spins started along c. All the others leave it out.", "The hull is built from a list of measured and predicted phases of these elements, in the same method. Most of those were relaxed by a learned potential and then loosely by DFT, which in a few left the potential's cell as it was.", "The energies of the metals with a U, and of O₂, F₂ and Cl₂, each have a shift that is fitted to measured formation enthalpies.", "In our tests on halides, partly against estimated enthalpies, the method favoured trivalent Np too much, by up to 0.25 eV per atom, which bears on the energy above the hull.", "A label such as In1 counts that element's sites, in the structure's order.", "Our list of phases has no other structure of this formula, so none was compared.", "The moments on neptunium are the spins alone, without the orbital moment, which opposes the spin and is usually as large or larger. The real moments on neptunium, and their order, may be quite different, or they may vanish.", "Neptunium has no stable isotope, so this crystal is radioactive.", "Its gap is called direct or indirect in the zone of the magnetic cell, which is twice as large as the crystal's primitive cell and folds its bands.", "The formation energy isn't corrected for spin–orbit coupling.", "In our tests on NpO₂ and PuO₂, the gap in r²SCAN+U was 0.9 to 1.4 eV too narrow (against the measured gaps in McCleskey et al., J. Appl. Phys. 113, 013515, 2013).", "r²SCAN+U can choose the wrong magnetic order, or give one to a crystal that really has none."], "caution": "Some of these results are doubtful; see the notes after them.", "values": {"formation_energy_eV_per_atom": -1.089, "energy_above_hull_meV_per_atom": 144, "band_gap_eV": 0.99, "gap_is_direct": false, "least_direct_gap_eV": 1.01, "density_g_per_cm3": 4.58, "volume_Å3_per_atom": 41.57, "magnetic_order": "antiferromagnetic", "kind_of_order_is_decided_in_this_method": false, "net_moment_μB_per_formula_unit": 0.0, "band_gap_with_spin_orbit_eV": 0.96, "dimensions_of_bonding": 3, "is_polar": true, "nearest_neighbours_Å": {"Np–Br": 2.77, "In–Br": 3.26, "Hg–In": 3.42}, "neighbours": {"Hg": "1 In at 3.42 Å", "In1": "6 Br (3 at 3.28 and 3 at 3.34 Å) and 1 Hg at 3.42 Å", "In2": "6 Br (3 at 3.26 and 3 at 3.34 Å)", "Np": "6 Br (3 at 2.77 and 3 at 2.78 Å) [NpBr₆ octahedron]", "Br1": "1 Np at 2.77 Å and 2 In at 3.26 and 3.34 Å", "Br2": "1 Np at 2.78 Å and 2 In at 3.28 and 3.34 Å"}, "lowest_mixture_of_other_formulas": [{"formula": "In2Br3", "space_group": "P2_12_12_1", "share_of_atoms": 0.5, "formation_energy_eV_per_atom": -0.886, "structure_is_from": "the Materials Project"}, {"formula": "NpBr3", "space_group": "P6_3/m", "share_of_atoms": 0.4, "formation_energy_eV_per_atom": -1.975, "structure_is_from": "the Materials Project"}, {"formula": "Hg", "share_of_atoms": 0.1}], "energy_above_that_mixture_meV_per_atom": 144}, "structure": {"cell": {"a": 7.873, "c": 23.234}, "sites": [["Hg", "3a", 0, 0, 0], ["In", "3a", 0, 0, 0.1474], ["In", "3a", 0, 0, 0.678], ["Np", "3a", 0, 0, 0.501], ["Br", "9b", 0.0586, 0.3151, 0.4336], ["Br", "9b", 0.0891, 0.736, 0.2384]], "relaxed_in": "r²SCAN+U (U = 1 eV on Np)", "before_relaxation": {"source": "a calculated one from the Alexandria database", "space_group": "R3", "cell": {"a": 8.122, "c": 22.517}, "sites": [["Hg", "3a", 0, 0, 0], ["In", "3a", 0, 0, 0.1607], ["In", "3a", 0, 0, 0.688], ["Np", "3a", 0, 0, 0.5038], ["Br", "9b", 0.0252, 0.2956, 0.435], ["Br", "9b", 0.0854, 0.7154, 0.2444]]}}, "notes_on_the_results": {"notes": ["Through its 6 Br, In1 shares edges with 3 Np, and corners with 6 In (In–Br–In 114 to 155°). Through its 6 Br, In2 shares a face with 1 Np, and corners with 6 In (In–Br–In 114 to 155°) and 3 Np. Through its 6 Br, Np shares a face with 1 In, edges with 3 In, and corners with 3 In. That count leaves out Hg.", "The formation energy is relative to solid Hg, tetragonal In, Np's fitted energy and solid Br₂.", "The magnetic order is undecided, since the lowest states are too close to rank with confidence. The spins lie 7.9 Å or more apart and hardly couple, so they would be paramagnetic at all but the lowest temperatures.", "Occupations of the f shells' natural orbitals, out of 1 for each spin, with U = 1 eV on Np: Np, majority 1.00 × 3, 0.17 × 3, 0.00 and minority 0.09 × 3, 0.03, 0.02 × 2, 0.00. These 5f orbitals are found without spin–orbit coupling, which would mix them, so the real states are combinations of them.", "The electrons with a U may settle in several states, and this is the lowest that a search found in this cell."]}, "run_times": {"relaxation_and_ground_state": ["The learned potential PET-OMat, first guess at the structure, which DFT may not use (10 atoms): 7 s on 4 vCPUs (AMD EPYC).", "r²SCAN+U single point, 6 runs (spin-polarised): from 68 s (10 atoms, 25 k-points) to 1.9 min (20 atoms, 8 k-points, light settings) on 4 vCPUs (Intel Xeon), summing to 9.3 min.", "r²SCAN+U single point, 4 runs (spin-polarised): from 34 s (20 atoms, 25 k-points, light settings) to 93 s (20 atoms, 32 k-points, light settings) on 16 vCPUs, summing to 4.3 min.", "r²SCAN+U search for the lowest filling of the orbitals, 2 runs (spin-polarised, light settings): 64 s (20 atoms, 4 k-points) and 3.6 min (10 atoms, 9 k-points) on 4 vCPUs (Intel Xeon).", "r²SCAN+U relaxation, 5 runs (spin-polarised): from 62 s (10 atoms, 4×4×4 k-mesh, 2 steps) to 6.5 min (20 atoms, 64 k-points, 2 steps) on 16 vCPUs (Intel Xeon), summing to 14 min.", "r²SCAN+U single point with band energies, 3 runs (20 atoms, spin-polarised): from 2.0 min (18 k-points, bands at 13 k-points) to 6.8 min (64 k-points, bands at 104 k-points) on 16 vCPUs (Intel Xeon), summing to 14 min.", "r²SCAN+U+SOC single point with band energies (20 atoms, 18 k-points, bands at 13 k-points): 8.8 min on 16 vCPUs (Intel Xeon).", "Together these used 12 vCPU-hours."]}}